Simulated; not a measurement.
{"formula": "Ca5MnCl12", "space_group": "C2/m", "property": "refractive index and optical absorption", "method": {"name": "r²SCAN+U+rVV10 by independent particles, moved to HSE06's gap, without excitons, local fields, phonons or spin–orbit coupling", "program": "dft", "known_error": "We have no test on magnets, and in our tests on 54 other crystals with direct gaps over 1.2 eV, it missed the refractive index measured below the gap by 3% on average."}, "notes": ["In a magnet one shift for all transitions is crude, and those within an ion's own shell, which colour many such crystals, are missing. Local fields would lower the index and the absorption most for light polarised perpendicular to its layers. In our tests on four layered semiconductors, that index less the one within the layers was 0.2 to 0.6 too high, so a large birefringence may be half the real one, and a small one many times too small or of the wrong sign.", "The onsets share the error of HSE06's gap. We have no test on such salts of divalent manganese, and in our tests on ten ionic halides without moments, to which it gave 4 to 6 eV, HSE06 was 1.1 to 2.6 eV narrower than the measured band gap.", "Coordinates of k are in the reciprocal axes of the conventional cell.", "The remaining notes are on the crystal's structure and ground state.", "In our tests on five chlorides and bromides, the gap in r²SCAN with a U was up to 1.5 eV too narrow.", "r²SCAN+U+rVV10 can choose the wrong magnetic order, or give one to a crystal that really has none."], "caution": "The crystal's structure or ground state is in some doubt; see the notes after the results.", "structure": {"cell": {"a": 6.953, "b": 12.043, "c": 11.685, "beta": 101.45}, "sites": [["Ca", "2a", 0, 0, 0], ["Ca", "4g", 0, 0.3334, 0], ["Ca", "4h", 0, 0.1667, 0.5], ["Mn", "2d", 0, 0.5, 0.5], ["Cl", "4i", 0.2255, 0, 0.6193], ["Cl", "4i", 0.3742, 0, 0.1237], ["Cl", "8j", 0.197, 0.3428, 0.6192], ["Cl", "8j", 0.1246, 0.1669, 0.8743]], "relaxed_in": "r²SCAN+U+rVV10 (U = 1.7 eV on Mn)", "starting_structure": "a calculated one from the Alexandria database"}, "values": {"refractive_index_at_long_wavelengths": 1.69, "electronic_permittivity": 2.86, "refractive_index_at_589_nm": 1.71, "refractive_index_at_589_nm_by_polarisation": {"perpendicular to the ab plane": 1.68, "along a": 1.73, "along b": 1.73}, "birefringence_at_long_wavelengths": 0.041, "birefringence_at_589_nm": 0.043, "abbe_number": 46, "onset_of_direct_absorption_at_1_per_μm_eV": 6.6, "onset_above_band_gap_eV": 0.87, "onset_of_direct_absorption_at_10_per_μm_eV": 7.02, "direct_absorption_at_589_nm_per_μm": 0, "efficiency_of_an_ideal_solar_cell_0.5_μm_thick_by_direct_absorption_percent": 0.0}, "ground_state": {"method": "r²SCAN+U+rVV10", "program": "dft", "energy_above_hull_meV_per_atom": 33, "magnetic_order": "ferromagnetic", "kind_of_order_is_decided_in_this_method": false}, "notes_on_the_results": {"notes": ["Every transition is moved up by 0.89 eV, which makes the least direct gap 6.00 eV, as in HSE06. The band gap in HSE06 is 5.72 eV, and without phonons nothing is absorbed between the two. The calculated cell is nearly 3 copies of a smaller one, whose bands it folds together, so the least direct gap here may be an indirect gap of that smaller cell.", "The transition across r²SCAN+U+rVV10's least direct gap, at a point near k = (0.33, 1, −0.33) in this cell's folded zone, is forbidden or nearly so: its Kane energy 2|p|²/m is under 0.01 eV. The first transition at that point whose mean Kane energy is 1 eV or more lies 1.42 eV higher.", "Direct absorption that is under 1 per μm, but can still matter in a thick piece, begins at the least direct gap of 6.00 eV.", "Up to 13 eV, the mean ε₂, smoothed by 0.1 eV, has a peak of 5.0 at 9.9 eV.", "The remaining notes are on the crystal's structure and ground state.", "The magnetic order is undecided, since the lowest states are too close to rank with confidence."]}, "run_times": {"this_property": ["HSE06 single point with band energies (18 atoms, 12 k-points, bands at 7 k-points, spin-polarised): 67 s on 16 vCPUs (Intel Xeon).", "r²SCAN+U+rVV10 single point with independent-particle optics (18 atoms, 96 k-points, 24-point k-mesh for the optics, 193 bands, k·p interpolation between the k-points, spin-polarised): 1.8 min on 16 vCPUs (Intel Xeon).", "r²SCAN+U+rVV10 single point with independent-particle optics (18 atoms, 96 k-points, 1 k-point for the optics, 79 empty bands, spin-polarised): 76 s on 16 vCPUs (Intel Xeon).", "Together these used 67 vCPU-minutes."]}}